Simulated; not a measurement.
{"formula": "CuSi2P3", "space_group": "Cc", "property": "point defect", "of": {"defect": "Al on Si's site", "site": ["Si", "4a", 0.0054, 0.249, 0.497]}, "method": {"name": "r²SCAN supercell at one k-point, searched from several starting structures in PBEsol, corrected for its size, and set against HSE06's band edges", "program": "VASP 6.6.1, with our DFT code for the band edges and the permittivity, and pydefect 0.10.1 for the correction", "known_error": "Twenty-four acceptors' levels were 0.26 eV from measured ones on average, and mostly too deep; formation energies were 0.5 eV off for Schottky and Frenkel pairs, nearly all in halides, and a like calculation of neutral oxygen vacancies was 0.8 eV off."}, "notes": ["Charges from +1 to −1 were calculated, in a supercell of 48 atoms whose images lie 9.8 Å apart. There, at one mean-value k-point, away from Γ, VASP relaxed eight defect structures with PBEsol, and then, with r²SCAN, the best at each charge that the defect held. A relaxation stops, often at its first step in the second functional, once it is predicted to gain under 4 meV more in the first or 8 meV in the second, and that gain is counted. One that runs out of steps may have up to 50 meV left. The size correction (after Kumagai and Oba) uses a static permittivity of 12.4 to 13.1 by axis, from our DFT code's perturbation theory with r²SCAN. That functional gives this crystal a direct gap of only 0.52 eV, so the permittivity is a rough one, from a coarse k-mesh that avoids the points of high symmetry. Of two sites it is on the one that is lowest at a charge of −1, by 0.07 eV in PBEsol. Its other charges were started only there, and on another site its levels may differ.", "Only the nearest neighbours are listed, so longer bonds may be left out."], "structure": {"cell": {"a": 6.383, "b": 11.104, "c": 6.389, "beta": 109.06}, "sites": [["Cu", "4a", 0, 0.0859, 0], ["Si", "4a", 0.0054, 0.249, 0.497], ["Si", "4a", 0.4834, 0.0824, 0.4958], ["P", "4a", 0.1176, 0.0832, 0.3729], ["P", "4a", 0.1245, 0.2526, 0.8769], ["P", "4a", 0.1267, 0.4183, 0.374]], "relaxed_in": "r²SCAN", "starting_structure": "a calculated one from the Alexandria database"}, "values": {"host_band_gap_eV": 0.98, "stable_charges": [0, -1], "transition_levels": [{"charges": "0/-1", "above_valence_band_eV": 0.05, "below_conduction_band_eV": 0.93, "kind": "shallow acceptor"}], "formation_energy_with_fermi_level_at_valence_band_top_eV": {"0": 0.75, "-1": 0.8}, "formation_energy_with_fermi_level_in_mid_gap_eV": 0.3, "growth_for_these_energies": {"favours_the_defect": "most", "chemical_potentials_from_elements_at_0_K_eV": {"Al": -1.39, "Si": -0.46}, "in_equilibrium_with": ["solid Cu₂P from Alexandria", "solid CuP₂ from the Materials Project", "solid CuAlSi₂P₄ from our own calculations"]}}, "ground_state": {"method": "r²SCAN", "program": "our DFT code", "energy_above_hull_meV_per_atom": 0, "magnetic_order": "none"}, "notes_on_the_results": {"notes": ["Aligned by the mean electrostatic potential, HSE06's valence-band top lies 0.39 eV below r²SCAN's, and its conduction-band bottom 0.06 eV above r²SCAN's, whose gap is 0.52 eV with the supercell's settings. Unless it is said below, a deep level stays put while those edges move, so its depth changes by that edge's shift.", "The level (0/−1) is shallow: no deeper state of its hole was found by a search that began in PBEsol, and a hydrogen-like model with a calculated band mass of 0.55 free-electron masses binds it by roughly 0.046 eV.", "At a charge of −1, it has 4 P at 2.28 to 2.37 Å, where Si had 4 P at 2.21 to 2.30 Å.", "With the Fermi level less than 0.19 eV below the conduction-band bottom its energy is below zero, so it would form until it had pushed the Fermi level back.", "The remaining notes are on the crystal's structure and ground state.", "At its size, the gap in r²SCAN is typically 20 to 40% too narrow, by our tests, and can be under half the real one."]}, "run_times": {"this_property": ["Our DFT code, r²SCAN single point (12 atoms, 36 k-points): 8 s on 4 vCPUs (AMD EPYC).", "Our DFT code, HSE06 single point with band energies (12 atoms, 80 k-points, bands at 4 k-points): 1.9 min on 16 vCPUs (AMD EPYC).", "Our DFT code, r²SCAN single point with band energies (12 atoms, 100 k-points, bands at 4 k-points): 13 s on 4 vCPUs (AMD EPYC).", "Our DFT code, r²SCAN DFPT permittivity and Born charges with their ground state (12 atoms, 36 k-points): 66 s on 16 vCPUs (AMD EPYC).", "Our DFT code, r²SCAN DFPT Γ-point phonons with their ground state (12 atoms, 36 k-points): 7.7 min on 16 vCPUs (AMD EPYC).", "pydefect, finite-size charge corrections, 7 runs: 2 s each on 4 vCPUs (AMD EPYC), summing to 14 s.", "Its runs, timed or not, include those on the perfect crystal, and any on an element, but not those behind its hull of competing phases."]}}